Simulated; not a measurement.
{"formula": "Ba5Co5O14", "space_group": "C2", "property": "magnetic ordering temperature, exchange couplings and magnons", "method": {"name": "r²SCAN+U (U = 2.3 eV on Co) fit to collinear orders' energies, with a classical Monte Carlo", "program": "The DFT code and UppASD 6.0.2", "known_error": "On oxides and fluorides with a U it was mostly too low, and came within a quarter of the measured ordering temperature for 7 of 9 in our first test but only 1 of 11 in a second, where it gave 0.1 to 2 times the measured one, and it was far too high for a ferromagnetic iodide."}, "notes": ["Those differ slightly, which adds to the error of any difference between the runs, and can by itself fail a check.", "These values belong to the calculated collinear order, which may well not be the real one, and another order would have others.", "The couplings are from the energies of collinear orders, with the relaxed crystal held. 25 runs were made, in cells of up to 48 atoms. The k-meshes have 15 to 30 points.", "In a ferrimagnet the Curie–Weiss temperature describes only the susceptibility far above the transition, and says little about the transition itself.", "The Curie–Weiss temperature is much rougher than an ordering temperature, and can have the wrong sign where couplings compete.", "A coupling's neighbours are the number of such pairs that an atom of its first site has, on average.", "With a U the couplings and magnons may still be too strong. Classical spins order too low, which can hide that in the temperature.", "An element's sites are numbered as they come in the structure.", "The remaining notes are on the crystal's structure and ground state.", "In our tests on oxides, the gap in r²SCAN with a U missed measured ones by 0.5 eV on average, and was about as often too wide as too narrow.", "r²SCAN+U can choose the wrong magnetic order, or give one to a crystal that really has none.", "With a U, an order of the d orbitals can distort a crystal far more than it really does."], "caution": "Some of these results are doubtful; see the notes after them.", "structure": {"cell": {"a": 9.828, "b": 5.663, "c": 11.868, "beta": 90.02}, "sites": [["Ba", "2a", 0, 0, 0], ["Ba", "4c", 0.1661, 0.4843, 0.7713], ["Ba", "4c", 0.1678, 0.4814, 0.4195], ["Co", "2b", 0, 0.9814, 0.5], ["Co", "4c", 0.0025, 0.9827, 0.2916], ["Co", "4c", 0.1672, 0.4839, 0.1388], ["O", "4c", 0.0712, 0.2004, 0.6009], ["O", "4c", 0.0707, 0.763, 0.6019], ["O", "4c", 0.0798, 0.2315, 0.1981], ["O", "4c", 0.08, 0.7446, 0.191], ["O", "4c", 0.1485, 0.981, 0.3967], ["O", "4c", 0.1643, 0.9862, 0.8011], ["O", "4c", 0.168, 0.4636, 0.9928]], "relaxed_in": "r²SCAN+U (U = 2.3 eV on Co)", "starting_structure": "a calculated one from the Materials Project"}, "values": {"curie_temperature_K": 32, "mean_field_temperature_K": 43, "curie_weiss_temperature_K": 30, "model_keeps_the_order": true, "magnon_bandwidth_meV": 19, "spin_wave_stiffness_meV_Å2": 29, "exchange_stiffness_pJ_per_m": 0.32, "mean_spins_with_what_they_induce_μB": {"Co1": 1.0, "Co3": 5.0}, "chief_couplings": [{"pair": "Co3–Co3", "distance_Å": 4.64, "neighbours": 3, "spins": "parallel", "J_meV": 1.25}, {"pair": "Co3–Co3", "distance_Å": 5.67, "neighbours": 4, "spins": "parallel", "J_meV": 1.34}, {"pair": "Co3–Co3", "distance_Å": 5.67, "neighbours": 2, "spins": "parallel", "J_meV": 0.32}, {"pair": "Co3–Co3", "distance_Å": 7.33, "neighbours": 1, "spins": "parallel", "J_meV": -0.55}, {"pair": "Co1–Co3", "distance_Å": 5.39, "neighbours": 2, "spins": "opposed", "J_meV": -1.98}, {"pair": "Co1–Co3", "distance_Å": 5.39, "neighbours": 2, "spins": "opposed", "J_meV": -1.29}, {"pair": "Co1–Co3", "distance_Å": 5.39, "neighbours": 2, "spins": "opposed", "J_meV": -0.28}, {"pair": "Co1–Co3", "distance_Å": 8.25, "neighbours": 4, "spins": "opposed", "J_meV": 0.14}, {"pair": "Co1–Co1", "distance_Å": 5.67, "neighbours": 2, "spins": "parallel", "J_meV": -0.53}, {"pair": "Co1–Co1", "distance_Å": 5.67, "neighbours": 4, "spins": "parallel", "J_meV": 0.41}]}, "ground_state": {"method": "r²SCAN+U", "program": "dft", "energy_above_hull_meV_per_atom": 2, "magnetic_order": "ferrimagnetic", "kind_of_order_is_decided_in_this_method": false}, "notes_on_the_results": {"notes": ["They are fitted to E = −Σ J e·e over pairs of unit vectors, so a positive J favours parallel spins. There are 16 couplings, out to 9.2 Å, which take in those of longer bonds. Of the couplings, 3 are too small to tell from none, and taken as none. The fit has no separate term for 3 bonds within that reach. The fit misses the energies by 0.10 meV per spin, where those energies span 8.8 meV per spin. So large a misfit could hide weak couplings that matter, so the results are rough.", "All of one atom's couplings add up to: Co1 +7.15, Co3 +12.5 meV. In such a sum each counts as positive where it favours this order. In the model, parallel spins lie 4.4 meV per spin above this order, with the structure held.", "In the model this order is stable against every small turn, so no spiral, canting or other order lies lower.", "The magnons are from linear spin-wave theory without anisotropy. Their stiffness is the geometric mean of three principal values that run from 22 to 37 meV Å².", "With the same couplings, quantum spins that all had one S would have mean-field and Curie–Weiss temperatures (S + 1)/S times as large as these classical ones. But the model's moments differ in size, and if the real spins do too, no such factor holds.", "The remaining notes are on the crystal's structure and ground state.", "The crystal's relaxation began in space group P-3m1 with 24 atoms in the primitive cell, and didn't keep that symmetry.", "The magnetic order is undecided, since the lowest states are too close to rank with confidence."]}, "run_times": {"this_property": ["r²SCAN+U single point, 2 runs (24 atoms, 30 k-points, spin-polarised): 86 s to 2.8 min each on 4 vCPUs (AMD EPYC).", "r²SCAN+U single point, 19 runs (spin-polarised): from 48 s (48 atoms, 15 k-points) to 4.2 min (48 atoms, 16 k-points) on 16 vCPUs (AMD EPYC), summing to 40 min.", "r²SCAN+U single point, 4 runs (48 atoms, 16 k-points, spin-polarised): 14 to 22 min each on 16 vCPUs (AMD EPYC), summing to 74 min.", "UppASD, classical Heisenberg Monte Carlo temperature scan with the model's ground state and spin waves (3 spins and 23 couplings per cell, supercells of some thousands of spins): 29 s on 16 vCPUs (AMD EPYC).", "Together these used 31 vCPU-hours."]}}